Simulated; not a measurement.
{"formula": "V2GeC", "space_group": "P6_3/mmc", "property": "the thermal expansion, the Grüneisen parameter, and the volume and bulk modulus when warm", "method": {"name": "quasi-harmonic phonons, starting from the crystal as relaxed in r²SCAN", "program": "The DFT code; the learned potential PET-OMAD; the learned potential PET-MAD; the learned potential PET-OMat", "settings": {"functional": "PBEsol", "axes": false}, "run_in": "PBEsol", "by_quantity": ["bulk modulus: PBEsol, Reuss's bound at 300 K, on the crystal relaxed again in that", "Grüneisen parameter: PBEsol, quasi-harmonic to first order, at 300 K, on the crystal relaxed again in that", "heat capacity: PBEsol, quasi-harmonic to first order, at constant pressure, with the electrons' part, if any, at 300 K, on the crystal relaxed again in that", "linear thermal expansion: PBEsol, quasi-harmonic to first order, at 300 K, on the crystal relaxed again in that; a mean over directions", "mean linear thermal expansion: PBEsol, quasi-harmonic to first order, on the crystal relaxed again in that; a mean over directions"], "in_general": "Phonons at a few wavevectors are calculated with the crystal pulled and pushed, after relaxing it in the chosen functional. Grüneisen's relation gives the expansion, at the volume of 0 K. Further anharmonicity and magnetic disorder are left out. For 50 simple crystals at 300 K, PBEsol and r²SCAN were typically 5–10% off measurement, and one time in ten a quarter off (Adachi, 2009; Corruccini and Gniewek, 1961; others). The DFT code gives the forces and stresses. Our own scripts take the compliance and the phonons by finite differences, and sum over the modes. Learned potentials, on structures that they relaxed, usually guide the choice of wavevectors and swelling.", "caveats": ["Learned potentials only chose its wavevectors and screened its stability.", "This first-order formula was chosen here over the full quasi-harmonic one because it matched measured expansions better, and this crystal may have been among those compared."]}, "values": {"mean_linear_thermal_expansion_at_300_K_by_PBEsol_in_10⁻⁶/K": 7.9, "mean_linear_thermal_expansion_from_300_to_1000_K_by_PBEsol_in_10⁻⁶/K": 9.1, "mean_Grüneisen_parameter_at_300_K_by_PBEsol": 1.61, "thermal_pressure_coefficient_at_300_K_by_PBEsol_in_MPa/K": 4.64, "Reuss_bulk_modulus_at_300_K_by_PBEsol_in_GPa": "191.6 (and 200.0 at 0 K without vibrations)", "heat_capacity_at_constant_pressure_at_300_K_by_PBEsol_in_J/(K·mol_of_atoms)": 20.4, "volume_at_300_K_with_vibrations_by_PBEsol_in_Å³_per_atom": "11.65 (and 11.53 without them)", "mean_linear_thermal_expansion_at_300_K_in_the_full_quasi-harmonic_approximation_by_PBEsol_in_10⁻⁶/K": 8.2, "share_of_the_positive_part_of_the_expansion_at_300_K_that_modes_with_a_negative_Grüneisen_parameter_cancel_by_PBEsol_in_%": 0}, "structure": {"cell": {"a": 3.001, "c": 12.031}, "sites": [["V", "4f", "1/3", "2/3", 0.5888], ["Ge", "2c", "1/3", "2/3", 0.25], ["C", "2a", 0, 0, 0]], "relaxed_in": "r²SCAN", "starting_structure": "a calculated one from the Materials Project"}, "notes_on_the_results": {"notes": ["Thermal expansion, quasi-harmonic to first order, in the DFT code with PBEsol, after relaxing the crystal again in that method, to 11.53 Å³ per atom. The calculation is without spin, as the crystal had no moments in r²SCAN. The phonons are frozen waves at 2 special wavevectors, in supercells of up to 32 atoms, with the crystal pulled and pushed by up to 0.8%. The wavevectors were chosen by the learned potentials PET-OMAD and PET-MAD, which give 8.5 and 10.4 × 10⁻⁶/K for the mean coefficient, on structures that the potentials relaxed and DFT didn't. In our tests such a set typically missed a denser one's mean coefficient by 1%, and one time in ten by 4%.", "At 300 K the mean linear coefficient is 7.9 × 10⁻⁶/K. The mean coefficient is 3.7 at 100 K, 6.7 at 200 K, 8.6 at 400 K, 8.9 at 500 K, 9.3 at 700 K, 9.6 at 1000 K and 9.8 at 1300 K, and averages 9.1 from 300 to 1000 K. The modes and the stiffness are kept as at 0 K, so a real crystal's coefficient usually rises further when hot.", "At 300 K the coefficient is the mean Grüneisen parameter, 1.61, times the heat capacity, 2.88 J/(K cm³), over three times the bulk modulus, 195.1 GPa by Reuss's bound, all at the volume that zero-point motion gives at 0 K. The first two multiply to the thermal pressure coefficient, by which the pressure rises at fixed volume: 4.64 MPa/K. The full quasi-harmonic approximation, which lets the crystal soften as it swells and here, as a simplification, takes each frequency as a straight line in the strain, gives 8.2 × 10⁻⁶/K, which is no surer.", "The lowest third of the modes, at 161 cm⁻¹ on average and with 64% of their kinetic energy on Ge, have a Grüneisen parameter of 1.74, and add 3.4 × 10⁻⁶/K to the mean coefficient. For the middle third (270 cm⁻¹, 87% on V) those are 1.76 and 3.1, and for the highest (581 cm⁻¹, 69% on C) 1.22 and 1.4. In our test, a finer set of wavevectors typically moved such a parameter by under 0.1, but by up to 0.4, and a frequency by up to 6%. The electrons add 0.1 × 10⁻⁶/K to the mean coefficient. No mode at these wavevectors has a negative Grüneisen parameter.", "Zero-point motion changes the static crystal's volume by +0.61%, and warming to 300 K by a further +0.42%, which makes 11.65 Å³ per atom. That takes the bulk modulus from the static crystal's 200.0 GPa to 191.6. The heat capacity at 300 K is 20.1 J/(K·mol of atoms) at constant volume, and 20.4 at constant pressure. Of each, 0.5 is the electrons'.", "The calculated modes' frequencies follow, in cm⁻¹ at the volume of 0 K, with each one's Grüneisen parameter under an even pressure in brackets. At q = (1/4, 0, 1/2), which stands for 50.0% of the zone: 2 × 110 (1.95), 2 × 114 (1.48), 2 × 173 (1.55), 2 × 185 (1.94), 2 × 211 (1.94), 2 × 250 (1.95), 2 × 271 (1.36), 2 × 298 (1.82), 2 × 348 (1.51), 2 × 637 (1.16), 2 × 674 (0.92), 2 × 685 (1.05). At q = (1/4, 1/4, 1/2), which stands for 50.0% of the zone: 2 × 132 (1.76), 2 × 159 (1.83), 2 × 202 (1.48), 2 × 235 (2.11), 2 × 243 (1.68), 2 × 264 (2.06), 2 × 301 (1.50), 2 × 303 (1.57), 2 × 339 (1.50), 2 × 616 (1.16), 2 × 671 (1.02), 2 × 677 (1.03). Here q is in the reciprocal axes of the conventional cell.", "In DFT the crystal is stable at the wavevectors that were calculated, near the volume that zero-point motion gives it, and hasn't been tested elsewhere. The electrons are smeared by 0.25 eV, which can hide an instability that comes from states near the Fermi level. The crystal is stable throughout the zone in the learned potentials PET-OMAD, PET-MAD and PET-OMat, on structures that the potentials relaxed and DFT didn't. Left out are defects, melting and other changes of phase, and any anharmonicity beyond the modes' shift with strain."], "on_the_method": {"caveats": ["The wavevectors were chosen by the learned potentials PET-OMAD and PET-MAD, which give 8.5 and 10.4 × 10⁻⁶/K for the mean coefficient, on structures that the potentials relaxed and DFT didn't. In our tests such a set typically missed a denser one's mean coefficient by 1%, and one time in ten by 4%.", "For the middle third (270 cm⁻¹, 87% on V) those are 1.76 and 3.1, and for the highest (581 cm⁻¹, 69% on C) 1.22 and 1.4. In our test, a finer set of wavevectors typically moved such a parameter by under 0.1, but by up to 0.4, and a frequency by up to 6%."]}}, "run_times": {"this_calculation": ["PBEsol single point, 12 runs (8 atoms): from 4 s (128 k-points) to 7 s (1,156 k-points) on 4 vCPUs (AMD EPYC), summing to 74 s.", "PBEsol single point, 14 runs (32 atoms): from 22 s (80 k-points) to 40 s (84 k-points) on 16 vCPUs, summing to 6.7 min.", "PBEsol relaxation (8 atoms, 432 k-points, 6 steps): 5 s on 4 vCPUs (AMD EPYC).", "The learned potential PET-OMAD, relaxation, and quasi-harmonic phonons in supercells (8-atom unit cell): 64 s on 4 vCPUs (Intel Xeon).", "The learned potential PET-MAD, relaxation, and quasi-harmonic phonons in supercells (8-atom unit cell): 67 s on 4 vCPUs (Intel Xeon).", "The learned potential PET-OMat, relaxation, and quasi-harmonic phonons in supercells (8-atom unit cell): 64 s on 4 vCPUs (Intel Xeon).", "Together these used 2.1 vCPU-hours."]}}